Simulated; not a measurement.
{"formula": "CaSi7N10", "space_group": "Pc", "property": "orbital make-up of the electronic states", "method": {"name": "r²SCAN, with Löwdin's projections of the states", "program": "our DFT code", "known_error": "In our tests on 61 crystals, our DFT code and VASP agreed within 0.05 eV on a centre and 1 point on a share nine times in ten, but another choice of orbitals often changes a share by 10 to 60% of itself, and typically moves a centre by 0.1 eV, or by 0.3 for an early metal's d and 0.7 for a metal's p."}, "notes": ["Our DFT code projects the states on free atoms' orbitals, made orthogonal by Löwdin's method, and our own script averages over energy, so counts and shares are approximate.", "A shell's centre is the mean energy of the middle 80% of its filled states, over all its element's atoms, and its marks are the means around their 10% and 90% points. Its count includes its share of the bonds, so a formally empty shell has one too.", "What a shell has below the lowest energy that is counted, as in the 2s bands of N, O and F, is left out, so its count can be short.", "Energies are from the valence-band top, and states are counted down to −12 eV. A shell may have gaps between its marks, so its centre is a mean and needn't be a level. Weight in a distant band can pull a mark far out, and the centre too.", "The shares of the highest filled and the lowest empty state are means over any states that are degenerate with them. Those within 0.3 eV can differ, since a flatter band nearby can outweigh that state.", "The empty d shell of Ca is projected on for the shares, and not for the counts.", "The d shell of Ca is wide enough to take in part of the neighbours' states, so its weight in the filled states can be too high.", "The remaining notes are on the crystal's structure and ground state.", "The gap in r²SCAN is typically 20 to 30% too narrow, by our tests."], "caution": "Some of these results are doubtful; see the notes after them.", "values": {"filled_shells": {"Si 3p": {"electrons_per_atom": 1.1, "centre_eV": -4.95, "lower_mark_eV": -7.6, "upper_mark_eV": -2.3}, "N 2p": {"electrons_per_atom": 4.6, "centre_eV": -3.48, "lower_mark_eV": -7.6, "upper_mark_eV": -0.7}}, "shares_within_0.3_eV_of_the_valence_band_top_percent": {"N 2p": 91, "Si 3p": 3, "Ca 3d": 2, "the rest": 4}, "shares_within_0.3_eV_of_the_conduction_band_bottom_percent": {"Ca 3d": 10, "Si 3p": 7, "N 2p": 4, "the rest": 80}, "shares_of_the_highest_filled_state_percent": {"N 2p": 92, "Si 3p": 4, "Ca 3d": 1, "the rest": 4}, "shares_of_the_lowest_empty_state_percent": {"Ca 3d": 5, "Si 3p": 4, "N 2p": 2, "the rest": 89}}, "structure": {"cell": {"a": 6.811, "b": 6.754, "c": 9.602, "beta": 105.55}, "sites": [["Ca", "2a", -0.0026, 0.0087, -0.0032], ["Si", "2a", 0.0594, 0.3735, 0.3113], ["Si", "2a", 0.246, 0.369, 0.63], ["Si", "2a", 0.3701, 0.0238, 0.2949], ["Si", "2a", 0.4254, 0.371, 0.9337], ["Si", "2a", 0.5564, 0.0251, 0.6047], ["Si", "2a", 0.6133, 0.3791, 0.238], ["Si", "2a", 0.7995, 0.3963, 0.5471], ["N", "2a", 0.0244, 0.3765, 0.4896], ["N", "2a", 0.1563, 0.1502, 0.288], ["N", "2a", 0.2079, 0.4214, 0.7975], ["N", "2a", 0.3408, 0.1339, 0.6449], ["N", "2a", 0.413, 0.4613, 0.098], ["N", "2a", 0.4565, 0.1182, 0.95], ["N", "2a", 0.5868, 0.1298, 0.2555], ["N", "2a", 0.6231, 0.4979, 0.397], ["N", "2a", 0.7522, 0.1641, 0.5928], ["N", "2a", 0.8312, 0.4229, 0.1831]], "relaxed_in": "r²SCAN", "starting_structure": "a calculated one from the Materials Project"}, "ground_state": {"method": "r²SCAN", "program": "our DFT code", "energy_above_hull_meV_per_atom": 54, "magnetic_order": "none"}, "notes_on_the_results": {"notes": ["The rest of the states lies in shells that aren't named, such as most elements' outer s, or in no orbital, as between the atoms. At the conduction-band bottom it is so large that the named shells are a poor description. Most metals' empty p shells aren't projected on, so their neighbours' counts and shares take in part of that weight."]}, "run_times": {"this_property": ["Our DFT code, r²SCAN single point with density of states, 2 runs (36 atoms, 48 k-points, 432-point k-mesh for the density of states): 1.7 to 2.1 min each on 16 vCPUs (AMD EPYC).", "Of these, the runs added for the analysis of the shells (methods run: r²SCAN) used 33 vCPU-minutes.", "Of these, the runs added for the analysis of the band edges (methods run: r²SCAN) used 27 vCPU-minutes.", "A calculation may also rest on runs that weren't added for it."]}}